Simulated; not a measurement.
{"series": "Atoms on a site of W, beside P on a site of Se, in monolayer WSe₂", "what_changes": "what is put in", "about": "These values are gathered from the members' own records, and the series may have further members that aren't given here. A pair of members is compared in the methods that have both. The methods disagree on it if two put it in opposite orders, each by more than any stated margin, and it's otherwise too close to tell if one is within that margin. Signs are counted likewise. A percentage is null where the mean size is within the margin. Agreement between methods doesn't show that they're right.", "quantities": [{"quantity": "the neutral defect's formation energy, with every element from its own phase, in eV", "methods_and_checks": ["Plane-wave DFT, of single defects or pairs in free-standing monolayers, in cells of 72 to 252 sites at Γ, with no spin–orbit coupling. Each charge's lowest shape and spin was searched for, and charged cells are corrected to a lone defect. HSE06, r²SCAN+rVV10 and rev-vdW-DF2 are relaxed on their own lattices. The screened hybrid, whose exact exchange follows the sheet's screening, is a single point on HSE06's structure. X_Y is X on a site of Y, v a vacancy, ad an adatom and i an interstitial. The levels missed their lab check, by about 15% of the gap against 12 that were measured on substrates, and ordered those no better than chance. HSE06's type of doping was right in 24 of 26 cases. No formation energy was checked against a measurement."], "members": [{"member": "V_W–P_Se", "note": "Its reservoir is a metal that HSE06 suits poorly.", "HSE06": 1.22, "r²SCAN+rVV10": 1.12, "rev-vdW-DF2": 1.14}, {"member": "Nb_W–P_Se", "note": "The defect overlaps its images, so this value depends on the cell's size. In r²SCAN+rVV10 it moves by +0.12 eV from Γ to the zone's boundary.", "HSE06": 0.74, "r²SCAN+rVV10": 0.59, "rev-vdW-DF2": 0.65}, {"member": "Re_W–P_Se", "note": "Its reservoir is a metal that HSE06 suits poorly.", "HSE06": 1.36, "r²SCAN+rVV10": 1.43, "rev-vdW-DF2": 1.33}], "agreement": {"margin": 0.1, "all methods": {"on_each_member's_sign": {"agree": 3, "disagree": 0}, "on_each_pair's_order": {"agree": 3, "disagree": 0}}, "r²SCAN+rVV10 against HSE06": {"on_each_member's_sign": {"agree": 3, "disagree": 0}, "on_each_pair's_order": {"agree": 3, "disagree": 0}, "mean_difference": -0.06, "mean_absolute_difference_as_percent_of_the_mean_size": 9.6, "mean_absolute_difference_in_changes_between_members_as_percent_of_their_mean_size": 35.5}, "rev-vdW-DF2 against HSE06": {"on_each_member's_sign": {"agree": 3, "disagree": 0}, "on_each_pair's_order": {"agree": 3, "disagree": 0}, "mean_difference": -0.0667, "mean_absolute_difference_as_percent_of_the_mean_size": 6.0, "mean_absolute_difference_in_changes_between_members_as_percent_of_their_mean_size": 9.7}}}, {"quantity": "the (+1/0) level, in eV above the middle of each method's own gap", "methods_and_checks": ["Plane-wave DFT, of single defects or pairs in free-standing monolayers, in cells of 72 to 252 sites at Γ, with no spin–orbit coupling. Each charge's lowest shape and spin was searched for, and charged cells are corrected to a lone defect. HSE06, r²SCAN+rVV10 and rev-vdW-DF2 are relaxed on their own lattices. The screened hybrid, whose exact exchange follows the sheet's screening, is a single point on HSE06's structure. X_Y is X on a site of Y, v a vacancy, ad an adatom and i an interstitial. The levels missed their lab check, by about 15% of the gap against 12 that were measured on substrates, and ordered those no better than chance. HSE06's type of doping was right in 24 of 26 cases. No formation energy was checked against a measurement."], "members": [{"member": "V_W–P_Se", "note": "HSE06's gap is 2.08 eV. The defect overlaps its images, so this value depends on the cell's size. In r²SCAN+rVV10 it moves by -0.17 eV from Γ to the zone's boundary.", "HSE06": -1.18, "screened hybrid": -1.15, "r²SCAN+rVV10": -1.06, "rev-vdW-DF2": -1.03}, {"member": "Nb_W–P_Se", "note": "No such level was found in or near the gap."}, {"member": "Re_W–P_Se", "note": "HSE06's gap is 2.08 eV.", "HSE06": -1.39, "screened hybrid": -1.34}], "agreement": {"margin": 0.1, "all methods": {"on_each_member's_sign": {"agree": 2, "disagree": 0}, "on_each_pair's_order": {"agree": 1, "disagree": 0}}, "screened hybrid against HSE06": {"on_each_member's_sign": {"agree": 2, "disagree": 0}, "on_each_pair's_order": {"agree": 1, "disagree": 0}, "mean_difference": 0.04, "mean_absolute_difference_as_percent_of_the_mean_size": 3.1, "mean_absolute_difference_in_changes_between_members_as_percent_of_their_mean_size": 9.5}}}, {"quantity": "the (0/-1) level, in eV above the middle of each method's own gap", "methods_and_checks": ["Plane-wave DFT, of single defects or pairs in free-standing monolayers, in cells of 72 to 252 sites at Γ, with no spin–orbit coupling. Each charge's lowest shape and spin was searched for, and charged cells are corrected to a lone defect. HSE06, r²SCAN+rVV10 and rev-vdW-DF2 are relaxed on their own lattices. The screened hybrid, whose exact exchange follows the sheet's screening, is a single point on HSE06's structure. X_Y is X on a site of Y, v a vacancy, ad an adatom and i an interstitial. The levels missed their lab check, by about 15% of the gap against 12 that were measured on substrates, and ordered those no better than chance. HSE06's type of doping was right in 24 of 26 cases. No formation energy was checked against a measurement."], "members": [{"member": "V_W–P_Se", "note": "HSE06's gap is 2.08 eV.", "HSE06": -0.34, "screened hybrid": -0.32, "r²SCAN+rVV10": -0.29, "rev-vdW-DF2": -0.29}, {"member": "Nb_W–P_Se", "note": "HSE06's gap is 2.08 eV. The defect overlaps its images, so this value depends on the cell's size. In r²SCAN+rVV10 it moves by -0.12 eV from Γ to the zone's boundary. In r²SCAN+rVV10 with spin–orbit coupling a carrier spreads over the cell, unlike in HSE06.", "HSE06": -0.49, "screened hybrid": -0.44, "r²SCAN+rVV10": -0.37, "rev-vdW-DF2": -0.34}, {"member": "Re_W–P_Se", "note": "HSE06's gap is 2.08 eV.", "HSE06": 1.04, "screened hybrid": 1.04, "r²SCAN+rVV10": 1.01, "rev-vdW-DF2": 0.99}], "agreement": {"margin": 0.1, "all methods": {"on_each_member's_sign": {"agree": 3, "disagree": 0}, "on_each_pair's_order": {"agree": 2, "disagree": 0, "too_close_to_tell": 1}}, "screened hybrid against HSE06": {"on_each_member's_sign": {"agree": 3, "disagree": 0}, "on_each_pair's_order": {"agree": 3, "disagree": 0}, "mean_difference": 0.0233, "mean_absolute_difference_as_percent_of_the_mean_size": 3.7, "mean_absolute_difference_in_changes_between_members_as_percent_of_their_mean_size": 3.3}, "r²SCAN+rVV10 against HSE06": {"on_each_member's_sign": {"agree": 3, "disagree": 0}, "on_each_pair's_order": {"agree": 2, "disagree": 0, "too_close_to_tell": 1}, "mean_difference": 0.0467, "mean_absolute_difference_as_percent_of_the_mean_size": 10.7, "mean_absolute_difference_in_changes_between_members_as_percent_of_their_mean_size": 9.8}, "rev-vdW-DF2 against HSE06": {"on_each_member's_sign": {"agree": 3, "disagree": 0}, "on_each_pair's_order": {"agree": 2, "disagree": 0, "too_close_to_tell": 1}, "mean_difference": 0.05, "mean_absolute_difference_as_percent_of_the_mean_size": 13.4, "mean_absolute_difference_in_changes_between_members_as_percent_of_their_mean_size": 13.1}}}]}